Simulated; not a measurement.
{"formula": "Cs2UNpS4", "space_group": "P2/m", "property": "Mössbauer parameters", "of": {"nucleus": "237Np"}, "method": {"name": "r²SCAN+rVV10", "program": "dft", "known_error": "In our tests its isomer shifts missed 6 measured ones by 6 mm/s on average, of a range of 92."}, "notes": ["The parameters are for atoms at rest. They are calculated with harder PAW data than usual. Velocities are for the γ ray of 59.54 keV. The coupling is eQVzz, for the ground level's tabulated quadrupole moment Q of +3886 mb (Stone, IAEA, INDC(NDS)-0833, 2021).", "The isomer shift is against NpAl₂, from the density at the nucleus by a straight line that is fitted to the measured shifts of 6 sites. So few sites, of which only one is in a metal, make the known error itself unsure. The one of Np(VI) was missed by 16 mm/s when it was left out of the fit. We haven't compared this nucleus's calculated couplings with measured ones.", "Spin–orbit coupling is left out, which can move the gradients at and beside U and Np. In our tests it moved some heavy elements' by next to nothing, and Bi's in Bi₂Se₃ by over half.", "The gradients are those of the magnetic state, whose order, uneven filling of the orbitals or slight distortion can give a site a gradient or an asymmetry that the structure's symmetry forbids.", "A range runs over a site's atoms, which the magnetic state makes differ.", "The remaining notes are on the crystal's structure and ground state.", "A partly filled 5f shell has several states in r²SCAN, and a calculation can end in one that is up to 0.1 eV per atom above the lowest, with another gap and another ranking of the magnetic orders.", "The ground state's moments on uranium and neptunium are the spins alone, without the orbital moments that spin–orbit coupling brings. The real moments on uranium and neptunium, and their order, may be quite different, or they may vanish.", "r²SCAN puts the filled 5f levels of uranium and neptunium too high and the empty ones too low, which can close a gap.", "r²SCAN+rVV10 can give a metal moments that are too large, or that the real one lacks, and can choose the wrong order."], "caution": "The crystal's structure or ground state is in some doubt; see the notes after the results.", "values": {"sites": {"Np": {"isomer_shift_mm_per_s": {"from": 21, "to": 23}, "quadrupole_coupling_mm_per_s": null}}}, "structure": {"cell": {"a": 7.212, "b": 4.157, "c": 8.381, "beta": 106.69}, "sites": [["Cs", "1a", 0, 0, 0], ["Cs", "1e", 0.5, 0.5, 0], ["U", "1f", 0, 0.5, 0.5], ["Np", "1g", 0.5, 0, 0.5], ["S", "2m", 0.2265, 0, 0.6852], ["S", "2n", 0.2702, 0.5, 0.314]], "relaxed_in": "r²SCAN+rVV10", "starting_structure": "a calculated one from the Alexandria database"}, "ground_state": {"method": "r²SCAN+rVV10", "program": "dft", "energy_above_hull_meV_per_atom": 0, "magnetic_order": "antiferromagnetic", "kind_of_order_is_decided_in_this_method": false}, "notes_on_the_results": {"notes": ["At Np the calculation gives a quadrupole coupling eQVzz of +27.64 to +33.15 mm/s, from Vzz = +14.1 to +16.9 and η = 0.06 to 0.20, with Vzz in 10²¹ V/m².", "No quadrupole coupling is given as a value, since the f shell may be partly filled, and this calculation can't be relied on for which of its orbitals are filled.", "No hyperfine field is given, since at Np it usually comes mostly from the 5f electrons' orbital moment, which needs spin–orbit coupling.", "The remaining notes are on the crystal's structure and ground state.", "The magnetic order is undecided, since the lowest states are too close to rank with confidence."]}, "run_times": {"this_property": ["r²SCAN+rVV10 single point with electric field gradients, with its SCF unconverged (16 atoms, 420 k-points, spin-polarised, 800 eV cutoff): 13 min on 32 vCPUs (AMD EPYC).", "r²SCAN+rVV10 single point with electric field gradients, with its SCF unconverged, 5 runs (16 atoms, 192 k-points, spin-polarised, 800 eV cutoff): 24 to 47 min each on 16 vCPUs (Intel Xeon), summing to 2.6 h.", "r²SCAN+rVV10 single point with electric field gradients, 4 runs (16 atoms, spin-polarised, 800 eV cutoff): from 33 min (192 k-points) to 81 min (420 k-points) on 32 vCPUs (Intel Xeon), summing to 3.7 h.", "Together these used 166 vCPU-hours."]}}